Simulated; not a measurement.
{"formula": "FeRhAl2", "space_group": "P4/mmm", "property": "electric field gradients and quadrupole couplings", "method": {"name": "r²SCAN", "program": "dft", "known_error": "In our tests on 74 crystals, none a known magnet or with a U, 83 quadrupole couplings lay typically 10% from the measured ones, but small ones can be far off, and in four salts with nearly degenerate d orbitals Fe's Mössbauer splittings were mostly 1.6 to 3 times too large."}, "notes": ["The gradients are for atoms at rest. Vzz is the tensor's principal value of largest size. A coupling is the size of eQVzz/h, for the isotope's tabulated quadrupole moment Q (Stone, IAEA, INDC(NDS)-0833, 2021).", "The gradients are those of the magnetic state, whose order, uneven filling of the orbitals or slight distortion can give a site a gradient or an asymmetry that the structure's symmetry forbids. Where it makes a site's atoms differ, the largest is given. An NQR line leaves out the hyperfine field of that order, which would split it.", "The remaining notes are on the crystal's structure and ground state.", "r²SCAN puts the magnetic metals Cr, Fe and Co too low in energy beside many of their compounds, so one that has been made can seem unstable, most of all where that element is among its competing phases.", "r²SCAN can give a metal moments that are too large, or that the real one lacks, and can choose the wrong order."], "caution": "Some of these results are doubtful; see the notes after them.", "structure": {"cell": {"a": 2.884, "c": 6.221}, "sites": [["Fe", "1a", 0, 0, 0], ["Rh", "1b", 0, 0, 0.5], ["Al", "2h", 0.5, 0.5, 0.2508]], "relaxed_in": "r²SCAN", "starting_structure": "a calculated one from the Alexandria database"}, "values": {"sites": {"Fe": {"Vzz_1e21_V_per_m2": -4.6, "asymmetry": 0.0}, "Rh": {"Vzz_1e21_V_per_m2": 5.83, "asymmetry": 0.0}, "Al": {"Vzz_1e21_V_per_m2": -0.6, "asymmetry": 0.0, "Vzz_axis": "along c", "isotope": "27Al", "quadrupole_coupling_size_MHz": 2.12, "highest_NQR_line_MHz": 0.637}}}, "ground_state": {"method": "r²SCAN", "program": "dft", "energy_above_hull_meV_per_atom": 35, "magnetic_order": "antiferromagnetic"}, "notes_on_the_results": {"notes": ["By Löwdin's projections, Al's p orbital along the axis of Vzz holds 0.82 electrons, and the two across it 0.76 each on average. These counts move charge from anions to cations, so they compare only between sites with like neighbours, and to about 0.03 electron. In our tests an imbalance of under 0.2 electron followed the gradient poorly.", "At Fe and Rh, a coarser mesh of k-points may change the gradient by up to a quarter, or by 0.04 × 10²¹ V/m² where it is small."]}, "run_times": {"this_property": ["r²SCAN single point with electric field gradients, 2 runs (8 atoms, spin-polarised): 16 s (1,694 k-points) and 19 s (3,600 k-points) on 16 vCPUs (AMD EPYC).", "r²SCAN single point (8 atoms, 810 k-points, spin-polarised): 23 s on 4 vCPUs (AMD EPYC).", "Together these used 11 vCPU-minutes."]}}